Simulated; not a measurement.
{"property": "how strain changes a point defect's energies", "host": "θ-phase CuAl2", "formula": "CuAl2", "defect": "a vacancy of Al", "symbol": "v_Al", "method": "Plane-wave PAW DFT, in a supercell of 96 sites with 6×6×6 k-points, Methfessel–Paxton smearing of 0.2 eV and the defect's own symmetry, at 0 K and without vibrations, dispersion or spin–orbit coupling. It started on that site and was rattled and relaxed, and no other site was searched. PBEsol relaxed the atoms to 0.005 eV/Å without strain, and to 0.01 at each strain of the series. r²SCAN and RPBE each moved the atoms again, without strain. Each method has its own lattice and elastic constants, and its cutoff's middle is 390 eV in PBEsol, 450 eV in r²SCAN and 390 eV in RPBE. Each relaxed cell was searched for lower electronic states of that symmetry. A strained one starts from the unstrained structure and magnetic order, so another form may come lower under strain. Dipoles come from the stress less the perfect supercell's, averaged over the defect's own symmetry.", "known_error": "On about 4×4×4 k-points the main method (PBEsol, or RPBE in Fe, Co and Ni) missed 63 measured volumes of solutes and vacancies in elemental metals by just over 25% of their mean size on average, with every clear sign right, which narrowly fails a mark that was set beforehand. It was worst in iron and for both vacancies that were checked, whose contractions came out about twice the measured ones. No compound was checked. The series' departures from straight lines depend on the k-mesh, and are unsure.", "definitions": "Strain and stress are positive in tension. The conventional cell's a lies along x and its b in the plane of x and y, and tensors are listed as xx, yy, zz, yz, xz and xy. The elastic dipole is minus the formation energy's slope in the strain, with the atoms' chemical potentials fixed. The relaxation volume is that energy's slope in the pressure, where 1 Å³ is 6.24 meV/GPa. It's the crystal's change of volume at a fixed number of sites. An atom's listed neighbours are only its nearest, and may leave out bonds that are over about a tenth longer. So these volumes and the series leave out the new site that a vacancy's atom may take elsewhere, which its formation volume and enthalpy would include. Under biaxial strain the crystal is a film on the named plane with a free face, and under uniaxial stress a bar along the named direction with free sides, both by linear elasticity.", "notes": ["In this host the slopes under biaxial strain or uniaxial stress may depend on the k-mesh. In three of eight repeats on a finer k-mesh in non-cubic metals, a single defect's slope under biaxial strain or uniaxial stress moved by 12 to 17%, while its volume held."], "host_crystal": {"space_group": "I4/mcm", "a_b_c_Å": {"PBEsol": [5.999, 5.999, 4.818], "r²SCAN": [6.001, 6.001, 4.8], "RPBE": [6.107, 6.107, 4.913]}, "volume_per_atom_Å3": {"PBEsol": 14.45, "r²SCAN": 14.4, "RPBE": 15.27}, "bulk_modulus_GPa": {"PBEsol": 109, "r²SCAN": 114, "RPBE": 94}, "elastic_constants_in_PBEsol_GPa": {"C11": 186, "C12": 78, "C13": 65, "C33": 194, "C44": 33, "C66": 54}}, "structure_in_PBEsol": {"point_group_within_0.04_Å": "mm2", "in_words": "A site of Al, which in the perfect crystal has 5 neighbours at a mean 2.59 Å, is empty, with 4 Cu at 2.60 Å and 1 Al at 2.63 Å from its middle.", "nearest_atoms_Å": ["Cu -0.98 2.09 1.20", "Cu -0.98 2.09 -1.20", "Cu 2.09 -0.98 -1.20", "Cu 2.09 -0.98 1.20", "Al -1.85 -1.85 0.00"]}, "elastic_dipole_eV": {"PBEsol": [-2.1, -2.1, -5.1, 0.0, 0.0, -1.8], "r²SCAN": [-1.8, -1.8, -4.5, 0.0, 0.0, -1.8], "RPBE": [-1.6, -1.6, -3.9, 0.0, 0.0, -1.1]}, "relaxation_volume_Å3": {"PBEsol": -4.6, "r²SCAN": -3.9, "RPBE": -4.1}, "slopes_of_the_formation_energy": {"meV_per_%_of_biaxial_strain": {"(0 0 1)": {"PBEsol": 8, "r²SCAN": 5, "RPBE": 8}}, "meV_per_%_of_strain_under_uniaxial_stress": {"[1 0 0]": {"PBEsol": 3, "r²SCAN": 2, "RPBE": 2}}}, "agreement_of_the_methods": "Each of the defect's volumes and slopes has 3 methods. Of the 1 that aren't close to zero, they agree on every sign, and their range is a median 17% of the largest size.", "series_in_PBEsol": {"hydrostatic_pressure": {"volume_change_%": [-1.5, 0.0, 1.5], "pressure_GPa": [1.69, 0.0, -1.58], "defect": {"change_in_formation_energy_meV": [-51, 0, 44], "mean_distance_from_an_empty_site_of_Al_to_its_neighbours_Å": [2.579, 2.605, 2.629]}}, "biaxial_strain_on_(0 0 1)": {"strain_%": [-2.0, -1.0, 0.0, 1.0, 2.0], "stress_GPa": [-4.53, -2.26, 0.0, 2.13, 4.16], "volume_change_per_unit_strain": 1.33, "defect": {"change_in_formation_energy_meV": [-50, -16, 0, -3, -31], "mean_distance_from_an_empty_site_of_Al_to_its_neighbours_Å": [2.544, 2.575, 2.605, 2.632, 2.659]}}, "uniaxial_stress_along_[1 0 0]": {"strain_%": [-1.0, 0.0, 1.0], "stress_GPa": [-1.43, 0.0, 1.45], "volume_change_per_unit_strain": 0.44, "defect": {"change_in_formation_energy_meV": [-6, 0, -2], "mean_distance_from_an_empty_site_of_Al_to_its_neighbours_Å": [2.596, 2.605, 2.613]}}}, "run_times": ["PBEsol relaxation, in the DFT code (95 atoms): 14 s on 32 vCPUs (AMD EPYC).", "PBEsol relaxation and search for lower states of the perfect supercell, in the DFT code (96 atoms): 37 s on 32 vCPUs (AMD EPYC).", "PBEsol relaxation and search for lower states, in the DFT code (95 atoms): 150 s on 32 vCPUs (AMD EPYC).", "PBEsol relaxations and searches for lower states under strain of the perfect supercell, in the DFT code, 3 runs (96 atoms): 70 to 139 s each on 32 vCPUs (AMD EPYC).", "PBEsol relaxations and searches for lower states under strain, in the DFT code, 3 runs (95 atoms): 290 to 574 s each on 32 vCPUs (AMD EPYC).", "r²SCAN relaxation and search for lower states of the perfect supercell, in the DFT code (96 atoms): 51 s on 32 vCPUs (AMD EPYC).", "r²SCAN relaxation and search for lower states, in the DFT code (95 atoms): 234 s on 32 vCPUs (AMD EPYC).", "RPBE relaxation and search for lower states of the perfect supercell, in the DFT code (96 atoms): 33 s on 32 vCPUs (AMD EPYC).", "RPBE relaxation and search for lower states, in the DFT code (95 atoms): 145 s on 32 vCPUs (AMD EPYC)."]}